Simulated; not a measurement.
{"formula": "Sr2MgWO6", "space_group": "I4/m", "property": "point defect", "of": {"defect": "interstitial H"}, "method": {"name": "r²SCAN supercell at one k-point, searched from several starting structures in PBEsol, corrected for its size, and set against HSE06's band edges", "program": "VASP 6.6.1, with our DFT code for the band edges and the permittivity, and pydefect 0.10.1 for the correction", "known_error": "This sort of defect wasn't checked systematically, but donors' levels deeper than 0.1 eV were 0.4 eV from measured ones on average, and anion vacancies' 0.6 eV; formation energies were 0.5 eV off for Schottky and Frenkel pairs, nearly all in halides, and a like calculation of neutral oxygen vacancies was 0.8 eV off."}, "notes": ["Charges from +1 to −1 were calculated, in a supercell of 60 atoms whose images lie 9.7 Å apart. There, at one mean-value k-point, away from Γ, VASP relaxed twelve defect structures with PBEsol, and then, with r²SCAN, the best at each charge that the defect held. A relaxation stops, often at its first step in the second functional, once it is predicted to gain under 4 meV more in the first or 8 meV in the second, and that gain is counted. One that runs out of steps may have up to 50 meV left. The size correction (after Kumagai and Oba) uses a static permittivity of 19 to 22 by axis.", "Only its likeliest places were calculated, so a lower one may have been missed. Only the nearest neighbours are listed, so longer bonds may be left out. In such a compound of W, HSE06's gap may be too wide as well as too narrow, and the levels' depths err with it. The edges' error also passes into the formation energies of charged states, and of those with a shallow or localised carrier.", "The remaining notes are on the crystal's structure and ground state.", "In a wide-gap oxide of Ti, V, Nb, Ta, Mo or W, the gap in r²SCAN is typically 0 to 15% below the measured edge of absorption, by our tests."], "structure": {"cell": {"a": 5.57, "c": 7.971}, "sites": [["Sr", "4d", 0, 0.5, 0.25], ["Mg", "2a", 0, 0, 0], ["W", "2b", 0, 0, 0.5], ["O", "4e", 0, 0, 0.259], ["O", "8h", 0.2238, 0.2946, 0]], "relaxed_in": "r²SCAN", "starting_structure": "a calculated one from the Materials Project"}, "values": {"host_band_gap_eV": 4.46, "stable_charges": [1, 0], "further_charges_may_be_stable": true, "transition_levels": [{"charges": "+1/0", "above_valence_band_eV": 3.6, "below_conduction_band_eV": 0.86, "kind": "electron localised at the defect"}], "formation_energy_with_fermi_level_at_valence_band_top_eV": {"+1": -1.57, "0": 2.03, "-1": 6.56}, "formation_energy_with_fermi_level_in_mid_gap_eV": 0.66, "growth_for_these_energies": {"favours_the_defect": "most", "chemical_potentials_from_elements_at_0_K_eV": {"H": -0.71}, "in_equilibrium_with": ["H₂ gas at 1000 K and 1 bar"]}, "unpaired_electrons": {"+1": 0, "0": 1}, "capture_of_a_carrier": {"charge_before": 0, "captures": "hole", "zero_phonon_line_eV": 3.6, "relaxation_energy_eV": 0.99, "mean_phonon_energy_meV": 80, "huang_rhys_factor": 12.3, "classical_barrier_to_nonradiative_capture_eV": 1.72, "emission_peak_if_radiative_eV": 2.61, "emission_width_at_300_K_eV": 0.69}}, "ground_state": {"method": "r²SCAN", "program": "our DFT code", "energy_above_hull_meV_per_atom": 0, "magnetic_order": "none"}, "notes_on_the_results": {"notes": ["Aligned by the mean electrostatic potential, HSE06's valence-band top lies 0.74 eV below r²SCAN's, and its conduction-band bottom 0.38 eV above r²SCAN's, whose gap is 3.34 eV with the supercell's settings. These values leave out spin–orbit coupling, which narrows the ground state's gap by 0.02 eV. Unless it is said below, a deep level stays put while those edges move, so its depth changes by that edge's shift.", "At the level (+1/0) the electron is localised on a single W (one with 6 O neighbours). Its energy is taken from the orbital that it fills, in the distorted cell with that orbital empty, since r²SCAN would spread it out, and moves with the conduction-band bottom from r²SCAN to HSE06. It isn't known whether the defect can turn negative, since no starting structure put a second electron into the first one's distortion.", "At a charge of +1, it has 1 O at 0.98 Å. At a charge of 0 the defect has the localised electron. 71% of its orbital is on one W, with 23% in all on three O nearby. The W's 6 bonds to O, of 1.83 to 2.16 Å, change by between −0.03 and +0.09 Å.", "At a charge of −1 it or the atoms near it can rearrange, but the best such structure that was found misses being stable by 0.08 eV where it comes nearest: it has 1 W at 1.71 Å, 2 O at 1.97 to 2.07 Å and 2 Sr at 2.31 Å.", "At a charge of 0 the defect can capture a hole from the valence-band top, which frees 3.60 eV. The atoms then move, by 2.5 amu^½ Å in mass-weighted distance, and give 0.99 eV to phonons, so the emission peaks at 2.61 eV. Of that relaxation, 0.39 eV is the correction for the cell's size, mostly for the ions' polarisation beyond it. The motion and its forces are only those within the cell. By the forces that set off that motion, the phonons' mean energy is 80 meV, and so the Huang–Rhys factor is 12. That makes the band 0.66 eV wide at half its height in the cold, and 0.69 eV at 300 K. The two states' parabolas cross 1.7 eV up, which is the classical barrier to capture without light. Any error in HSE06's gap passes into these energies. Stiff modes rule the phonons' mean energy, so the Huang–Rhys factor is a lower bound. The hole is taken from its band's edge, though by this method it first traps itself in this crystal, by 0.57 eV, which would lower the zero-phonon line by as much. In our tests in GaN, this method's emission peaks were 0.15 to 0.9 eV too low.", "By this method an electron also traps itself in the perfect crystal, by 0.40 eV, so no more than the rest of its depth binds it to the defect.", "H₂ is taken as no richer than at 1000 K and 1 bar, and all else is at 0 K. Steam and hydrogen's other gaseous compounds are counted only as solids at 0 K, so in a crystal that hydrogen reduces easily the true formation energy is higher. With the Fermi level less than 1.57 eV above the valence-band top its energy is below zero, so it would form until it had pushed the Fermi level back."]}, "run_times": {"this_property": ["Our DFT code, HSE06 single point with band energies (10 atoms, 4×4×4 k-mesh, bands at 5 k-points): 20 s on 16 vCPUs (AMD EPYC).", "Our DFT code, r²SCAN single point with band energies (10 atoms, 6×6×6 k-mesh, bands at 4 k-points): 6 s on 4 vCPUs (AMD EPYC).", "Our DFT code, r²SCAN DFPT Γ-point phonons, permittivity and Born charges with their ground state (10 atoms, 4×4×4 k-mesh, further k-points of its own for the field's response): 9 s on 16 vCPUs (AMD EPYC).", "pydefect, finite-size charge corrections, 18 runs: 2 to 4 s each on 4 vCPUs, summing to 44 s.", "Its runs, timed or not, include those on the perfect crystal, and any on an element, but not those behind its hull of competing phases."]}}